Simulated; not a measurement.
{"material": "amorphous Ge₂₉Sb₁₉Si₁₃Se₃₉", "family": "selector and phase-change alloys", "design": {"base": "Se", "second": "Si", "second_percent": 13, "third": "Ge", "third_percent": 29, "fourth": "Sb", "fourth_percent": 19}, "nominal_atomic_percent": {"Ge": 29.0, "Sb": 19.0, "Se": 39.0, "Si": 13.0}, "method": "One cell of this glass, which learned potentials quenched from the melt and DFT then relaxed. One cell's values scatter about the glass's. The melts were cooled under a load, which was chosen to bring six trial glasses near their measured densities. So fast a quench leaves more disorder than a real glass has, and the composition may really crystallise or unmix. VASP then calculated the cells in r²SCAN+rVV10 at one k-point, without spin. A cell counts as relaxed if no force is over 0.15 eV/Å. A learned potential proposes how the ions follow a strain or a field, and directions in which it slides are pinned. That can leave one cell's modulus a fifth too high. The moduli are Voigt's averages, an upper bound. Neighbours are counted within 0.4 Å of the sum of their covalent radii but not across four-membered rings, and their means are over the atoms. The mean bond length averages each kind of bond's median. The formation energy is from the elements' crystals and molecules, whose runs had their own cutoff and k-meshes, with no correction. The electrons' responses are plain r²SCAN's. The spectrum is of independent electrons on a finer mesh, with the empty bands raised by HSE06's shift. Tauc's line is fitted where α is 100,000 to 400,000 per cm. The index is at 1550 nm, from that spectrum alone. The index leaves out the defects' absorption, below the Tauc gap or under 0.25 eV in r²SCAN. A nearly gapless cell's index can be a fifth from the others'.", "check_against_measurements": {"summary": "Against measurements on chalcogenide films and glasses, this method's mean error, and its root-mean-square error in a change, were: density 3% low and 4% (32 cases, and 1 with no value); Young's modulus 14% low and 20% (32 cases); index 7% high and 11% (18 cases); dielectric constant κ 4% high and 24% (8 cases, and 2 with no value); Tauc gap 22% low and 29% (27 cases). Over amorphous materials of all sorts, they were 1% high and 2% for 50 bond lengths, and 1% high and 13% for 53 coordination numbers. Between like materials the Tauc gap did no better than predicting no change. There were too few cases to judge dielectric constant κ. No formation energy or thermal conductivity was compared.", "properties": {"density": {"bar": "met", "least_change_taken_as_resolved": "10%"}, "Young's modulus": {"bar": "missed, with an error in a change of 20%, against a bar of 13% and 44% for predicting no change", "least_change_taken_as_resolved": "22%"}, "refractive index": {"bar": "missed, with an error in a change of 11%, against a bar of 3.5% and 22% for predicting no change", "least_change_taken_as_resolved": "13%"}, "mean bond length": {"bar": "missed, with an error in a change of 2.7% among films, against a bar of 2% and 22% for predicting no change", "least_change_taken_as_resolved": "4%"}, "mean coordination number": {"bar": "missed, with an error in a change of 13% (15% among films), against a bar of 10% and 69% for predicting no change", "least_change_taken_as_resolved": "17%"}}, "failed": {"Tauc gap, between like materials": "an error in a change of 29%, against a bar of 9% and 24% for predicting no change"}}, "atoms_in_the_cell": {"Ge": 28, "Sb": 18, "Se": 38, "Si": 13}, "density_g_per_cm3": 4.405, "youngs_modulus_gpa": 24.138, "mean_coordination": 3.052, "mean_bond_length_angstrom": 2.492, "formation_energy_ev_per_atom": -0.106, "static_dielectric_constant": 12.959, "refractive_index": 3.539, "tauc_gap_ev": 0.956, "bulk_modulus_gpa": 17.637, "shear_modulus_gpa": 9.489, "electronic_dielectric_constant": 10.076, "hse06_gap_between_levels_at_gamma_ev": 0.806, "failures": [], "structure_from_the_learned_potential": {"cubic_cell_side_angstrom": 14.068, "positions_angstrom": {"Ge": [[3.225, 3.261, 1.91], [1.826, 0.662, 13.397], [5.438, 13.971, 3.64], [4.125, 11.185, 11.378], [5.078, 13.482, 5.987], [1.781, 4.945, 8.496], [11.334, 12.113, 7.208], [2.347, 12.437, 12.715], [1.747, 14.019, 4.123], [1.663, 6.835, 6.915], [5.8, 12.63, 12.527], [12.746, 4.655, 6.408], [2.698, 14.022, 6.373], [11.847, 0.809, 4.55], [3.638, 1.129, 0.809], [3.493, 2.295, 5.886], [12.612, 13.513, 12.676], [2.173, 5.798, 10.72], [7.778, 2.436, 5.572], [13.39, 2.488, 5.488], [5.556, 2.284, 4.391], [0.358, 11.993, 9.608], [2.23, 12.035, 7.923], [12.732, 13.61, 8.815], [3.397, 13.432, 2.443], [13.559, 13.14, 4.188], [5.844, 7.452, 11.867], [2.422, 4.824, 0.256]], "Sb": [[14.068, 11.358, 12.153], [13.925, 6.438, 11.811], [3.418, 2.814, 8.477], [1.254, 2.543, 11.623], [3.659, 4.097, 12.082], [7.39, 12.847, 2.27], [11.132, 11.513, 1.582], [14.027, 4.188, 13.656], [1.594, 2.617, 4.054], [13.535, 7.001, 5.417], [13.644, 0.806, 0.698], [0.244, 1.478, 7.796], [13.374, 3.993, 8.934], [2.259, 9.112, 8.309], [5.75, 1.176, 13.266], [3.333, 8.134, 10.875], [1.515, 8.55, 13.036], [3.123, 11.244, 0.981]], "Se": [[8.739, 4.191, 2.679], [12.191, 9.343, 0.614], [10.265, 13.999, 6.025], [10.42, 9.372, 11.294], [6.626, 0.862, 7.3], [7.668, 11.339, 7.749], [9.771, 5.071, 10.685], [10.554, 2.871, 13.609], [3.172, 6.125, 5.163], [2.762, 9.843, 4.87], [11.859, 7.946, 7.142], [13.366, 11.492, 5.841], [6.936, 4.458, 6.814], [11.907, 0.71, 10.782], [8.019, 12.416, 11.636], [8.37, 9.382, 0.046], [0.982, 7.665, 2.463], [6.305, 9.889, 4.468], [7.371, 4.739, 13.226], [4.354, 12.498, 9.206], [4.454, 7.714, 2.029], [6.107, 5.92, 9.911], [5.804, 11.378, 0.607], [13.66, 12.352, 1.836], [12.248, 4.244, 2.722], [13.828, 9.736, 9.011], [5.208, 4.073, 2.835], [7.676, 0.914, 0.856], [8.312, 7.743, 6.802], [10.444, 7.363, 3.53], [4.977, 8.057, 7.581], [9.887, 10.369, 4.993], [10.365, 4.553, 6.066], [7.204, 2.449, 10.129], [10.54, 0.878, 2.538], [10.511, 12.779, 13.557], [10.811, 6.446, 0.009], [6.761, 9.319, 10.568]], "Si": [[9.634, 4.879, 12.932], [8.33, 10.155, 11.917], [5.438, 11.594, 7.321], [4.719, 9.699, 6.145], [10.421, 8.628, 13.444], [10.52, 3.041, 1.82], [7.942, 9.851, 6.044], [6.018, 2.992, 8.22], [10.452, 5.119, 3.886], [10.207, 8.179, 5.642], [2.895, 7.844, 3.715], [2.556, 7.121, 0.852], [7.534, 4.551, 10.928]]}}, "structure_relaxed_by_dft": {"cubic_cell_side_angstrom": 14.197, "positions_angstrom": {"Ge": [[3.22, 3.328, 1.927], [1.813, 0.649, 13.571], [5.476, 14.093, 3.715], [4.145, 11.277, 11.399], [5.103, 13.533, 6.057], [1.832, 4.986, 8.58], [11.505, 12.226, 7.294], [2.399, 12.567, 12.845], [1.782, 14.182, 4.199], [1.69, 6.93, 7.058], [5.806, 12.71, 12.655], [12.873, 4.716, 6.418], [2.763, 0.038, 6.435], [11.95, 0.758, 4.569], [3.629, 1.153, 0.866], [3.543, 2.326, 5.908], [12.756, 13.676, 12.713], [2.195, 5.824, 10.831], [7.856, 2.39, 5.623], [13.451, 2.522, 5.504], [5.614, 2.317, 4.442], [0.451, 12.193, 9.6], [2.292, 12.167, 7.877], [12.868, 13.799, 8.838], [3.418, 13.571, 2.498], [13.719, 13.274, 4.203], [5.837, 7.49, 12.025], [2.459, 4.885, 0.218]], "Sb": [[0.047, 11.546, 12.141], [14.068, 6.462, 11.925], [3.47, 2.859, 8.515], [1.198, 2.515, 11.768], [3.639, 4.03, 12.151], [7.394, 12.98, 2.253], [11.243, 11.639, 1.52], [14.161, 4.246, 13.797], [1.611, 2.665, 4.106], [13.722, 7.111, 5.526], [13.744, 0.777, 0.702], [0.296, 1.528, 7.824], [13.531, 4.044, 8.936], [2.312, 9.236, 8.436], [5.721, 1.143, 13.392], [3.342, 8.175, 10.992], [1.482, 8.619, 13.14], [3.125, 11.375, 1.009]], "Se": [[8.844, 4.276, 2.7], [12.301, 9.459, 0.556], [10.35, 14.021, 6.003], [10.396, 9.436, 11.412], [6.638, 0.861, 7.385], [7.732, 11.394, 7.831], [9.843, 5.09, 10.811], [10.682, 2.94, 13.766], [3.167, 6.196, 5.256], [2.83, 9.922, 4.906], [11.985, 7.984, 7.239], [13.542, 11.647, 5.891], [7.07, 4.443, 6.882], [11.977, 0.718, 10.815], [8.076, 12.534, 11.819], [8.464, 9.506, 0.109], [1.018, 7.693, 2.494], [6.362, 9.964, 4.561], [7.459, 4.738, 13.364], [4.427, 12.668, 9.27], [4.481, 7.734, 2.079], [6.173, 5.997, 10.033], [5.845, 11.474, 0.631], [13.799, 12.478, 1.817], [12.359, 4.255, 2.775], [14.003, 9.884, 9.008], [5.25, 4.076, 2.859], [7.68, 0.916, 0.8], [8.412, 7.788, 6.819], [10.65, 7.414, 3.603], [5.062, 8.081, 7.65], [10.002, 10.444, 5.078], [10.473, 4.59, 6.12], [7.246, 2.484, 10.227], [10.58, 0.919, 2.589], [10.659, 12.933, 13.63], [10.9, 6.531, 14.192], [6.687, 9.475, 10.821]], "Si": [[9.717, 4.937, 13.061], [8.347, 10.272, 12.103], [5.487, 11.656, 7.425], [4.775, 9.74, 6.248], [10.482, 8.718, 13.575], [10.614, 3.086, 1.855], [8.034, 9.924, 6.107], [6.073, 3.017, 8.294], [10.577, 5.167, 3.929], [10.336, 8.241, 5.716], [2.923, 7.904, 3.775], [2.587, 7.197, 0.85], [7.585, 4.59, 11.049]]}}, "run_times": ["melt and quench on a learned NEP in LAMMPS, and an anneal on PET-MAD-S 1.6, 6 runs (97 to 103 atoms): 2,066 to 2,221 s each on 4 vCPUs (AMD EPYC).", "r²SCAN+rVV10 relaxation in VASP, 6 runs (97 to 103 atoms): 276 to 617 s each on 16 vCPUs (AMD EPYC, Intel Xeon).", "r²SCAN response to a field in VASP, 3 runs (97 to 103 atoms): 1,224 to 2,719 s each on 16 vCPUs (AMD EPYC, Intel Xeon).", "r²SCAN+rVV10 force constants in VASP, 3 runs (97 to 103 atoms): 517 to 951 s each on 16 vCPUs (AMD EPYC).", "r²SCAN+rVV10 elastic constants in VASP, 6 runs (97 to 103 atoms): 621 to 964 s each on 16 vCPUs (AMD EPYC, Intel Xeon).", "HSE06 levels in VASP, 4 runs (97 to 103 atoms): 134 to 222 s each on 16 vCPUs (AMD EPYC, Intel Xeon).", "r²SCAN optical spectrum in VASP, 4 runs (97 to 103 atoms): 365 to 578 s each on 16 vCPUs (AMD EPYC, Intel Xeon).", "r²SCAN response to a field in VASP, with no result: 87 s on 16 vCPUs (Intel Xeon)."]}